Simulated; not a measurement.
{"formula": "KNbV2O8", "space_group": "Pnma", "property": "effective masses", "method": {"name": "r²SCAN without spin–orbit coupling or phonons, as the bare bands' conductivity masses, averaged over each edge's carriers at 300 K", "program": "The DFT code and BoltzTraP2 26.3.1"}, "notes": ["A carrier's mass is the harmonic mean over directions.", "The distance to the next band is the least at one k-point, among the states within 0.1 eV of the edge.", "Coordinates of k are in the reciprocal axes of the conventional cell.", "The remaining notes are on the crystal's structure and ground state.", "In a chromate or an alkali metal's vanadate, the gap in r²SCAN can be too wide, as four were by 15 to 23% in our tests."], "caution": "Some of these results are doubtful; see the notes after them.", "values": {"electron_mass_mₑ": 3.0, "electron_masses_by_direction_mₑ": {"along b": 2.1, "along c": 2.7, "along a": 7.2}, "electron_density_of_states_mass_mₑ": 4.9, "effective_density_of_conduction_states_at_300_K_per_cm3": 2.7e+20, "conduction_bottom_at": "near k = (0, 0.27, 0)", "distance_to_the_next_conduction_band_eV": 0.0, "hole_mass_mₑ": 10, "hole_masses_by_direction_mₑ": {"along b": 7.4, "along c": 11, "along a": 17}, "hole_density_of_states_mass_mₑ": 15, "effective_density_of_valence_states_at_300_K_per_cm3": 1.5e+21, "valence_top_at": "near k = (0, 0.36, 0.42)", "distance_to_the_next_valence_band_eV": 0.0}, "structure": {"cell": {"a": 15.12, "b": 5.585, "c": 8.62}, "sites": [["K", "4c", 0.1263, 0.25, 0.0488], ["Nb", "4c", 0.3793, 0.25, 0.1784], ["V", "4c", 0.2113, 0.25, 0.4769], ["V", "4c", 0.4757, 0.25, 0.7867], ["O", "4c", 0.1301, 0.25, 0.3571], ["O", "4c", 0.3105, 0.25, 0.3699], ["O", "4c", 0.3923, 0.25, 0.6706], ["O", "4c", 0.443, 0.25, 0.9788], ["O", "8d", 0.0425, 0.0019, 0.76], ["O", "8d", 0.2036, 0.5072, 0.5905]], "relaxed_in": "r²SCAN", "starting_structure": "a calculated one from the Materials Project"}, "ground_state": {"method": "r²SCAN", "program": "dft", "energy_above_hull_meV_per_atom": 0, "magnetic_order": "none"}, "notes_on_the_results": {"notes": ["HSE06 puts the valence top near k = (0, 0, 0.33), so the holes' masses may differ from these."], "on_the_method": {"known_error": "We have no test on bands as narrow as its electrons' and holes', whose masses depend strongly on the functional, and whose real carriers often hop as small polarons."}}, "run_times": {"this_property": ["r²SCAN single point with band energies, 6 runs (48 atoms, 12 k-points): from 18 s (bands at 24 k-points) to 3.5 min (bands at 320 k-points) on 16 vCPUs (AMD EPYC), summing to 9.0 min.", "r²SCAN single point with band energies (48 atoms, 12 k-points, bands at 2 k-points): 24 s on 4 vCPUs (AMD EPYC).", "BoltzTraP2, band interpolation and Boltzmann transport (48 atoms, 19 bands, 441 irreducible k-points): 14 s on 4 vCPUs (Intel Xeon).", "Together these used 2.4 vCPU-hours."]}}